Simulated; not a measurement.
{"formula": "SrHgSiS4", "space_group": "Ama2", "property": "band gap", "method": {"name": "HSE06, without phonons or spin–orbit coupling, but for the values that name the coupling", "program": "dft", "known_error": "In our tests on 150 semiconductors to which it gave 1 to 4 eV, HSE06 missed the measured gap by 0.3 eV on average, and was up to about 1 eV too narrow in ionic ones."}, "notes": ["The change that spin–orbit coupling makes to the gap is from HSE06 made self-consistent with it.", "Coordinates of k are in the reciprocal axes of the conventional cell."], "structure": {"cell": {"a": 10.273, "b": 10.185, "c": 6.376}, "sites": [["Sr", "4a", 0, 0, 0], ["Hg", "4b", 0.25, 0.1717, 0.4449], ["Si", "4b", 0.25, 0.2846, 0.9836], ["S", "4b", 0.25, 0.1023, 0.8097], ["S", "4b", 0.25, 0.4338, 0.7549], ["S", "8c", 0.0828, 0.2776, 0.1825]], "relaxed_in": "r²SCAN+rVV10", "starting_structure": "a calculated one, made by putting other elements into a structure from the Materials Project or the Crystallography Open Database and relaxing it with the learned potential PET-OMat"}, "values": {"band_gap_eV": 2.94, "gap_type": "indirect", "valence_top_at": "zone-boundary point k = (0, 1, 0)", "conduction_bottom_at": "zone-boundary point k = (0, 0.5, 0.5)", "least_direct_gap_eV": 3.33, "least_direct_gap_at": "zone-boundary point k = (0, 1, 0)", "band_gap_with_spin_orbit_eV": 2.93, "least_direct_gap_with_spin_orbit_eV": 3.31}, "ground_state": {"method": "r²SCAN+rVV10", "program": "dft", "energy_above_hull_meV_per_atom": 0, "band_gap_eV": 2.26, "band_gap_with_spin_orbit_eV": 2.25, "magnetic_order": "none"}, "run_times": {"this_property": ["HSE06 single point with band energies (14 atoms, 32 k-points, bands at 1 k-point): 38 s on 16 vCPUs (Intel Xeon).", "HSE06 single point (14 atoms, 16 k-points): 23 s on 16 vCPUs (Intel Xeon).", "HSE06+SOC single point (14 atoms, 16 k-points): 2.5 min on 16 vCPUs (Intel Xeon).", "Together these used 57 vCPU-minutes."]}}